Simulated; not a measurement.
{"formula": "KH3Se2O6", "space_group": "Pbcn", "property": "relaxed structure and ground state", "method": {"name": "r²SCAN", "program": "VASP 6.6.1", "in_general": "The crystal is relaxed with density functional theory in VASP, a plane-wave PAW code, using r²SCAN, a meta-GGA functional, with spin. DFT starts from a learned potential's guess (PET-MAD or PET-OMat) where that lies near the starting structure, and from the starting structure too where the guess goes far. A few collinear magnetic orders are tried wherever a moment survives, and the relaxation keeps the starting symmetry unless such an order lowers it. All this is at 0 K, for perfectly ordered crystals, without zero-point energy, spin–orbit coupling, a Hubbard U or long-range dispersion forces. VASP gives the energies, forces and stresses, and our own optimiser moves the atoms and the cell, with the stress corrected for the finite cutoff.", "caveats": ["In the real crystal, the H of each of the shortest hydrogen bonds lies in one of two places at random. Here it lies midway between them."]}, "structure": {"cell": {"a": 16.126, "b": 6.23, "c": 6.333}, "sites": [["K", "4c", 0, 0.1872, 0.25], ["H", "4c", 0, 0.622, 0.25], ["H", "8d", 0.1719, 0.065, 0.5347], ["Se", "8d", 0.1489, 0.3136, 0.7956], ["O", "8d", 0.0634, 0.3882, 0.6476], ["O", "8d", 0.1101, 0.1079, 0.9325], ["O", "8d", 0.2066, 0.185, 0.5962]], "relaxed_in": "r²SCAN", "starting_structure": "a calculated one from the Materials Project", "before_relaxation": {"space_group": "Pbcn", "cell": {"a": 16.252, "b": 6.403, "c": 6.478}, "sites": [["K", "4c", 0, 0.1886, 0.25], ["H", "4c", 0, 0.6233, 0.25], ["H", "8d", 0.172, 0.0585, 0.531], ["Se", "8d", 0.1502, 0.308, 0.7908], ["O", "8d", 0.0634, 0.3866, 0.6491], ["O", "8d", 0.1112, 0.1091, 0.9328], ["O", "8d", 0.2069, 0.1785, 0.5914]]}}, "values": {"volume_Å3_per_atom": 13.25, "density_g_per_cm3": 3.09, "formation_energy_eV_per_atom": -1.1, "cohesive_energy_eV_per_atom": 3.58, "band_gap_eV": 5.15, "least_direct_gap_eV": 5.15, "magnetic_order": "none"}, "notes_on_the_results": {"notes": ["Relaxed KH₃Se₂O₆: space group Pbcn, 48 atoms in the primitive cell, 13.25 Å³ per atom, 3.09 g/cm³", "Neighbours: K has 8 O at 2.73 to 2.99 Å. H1 has 2 O at 1.21 Å (174° apart). H2 has 1 O at 1.01 Å, and faces 1 O at 1.60 Å (O–H···O 174°). Se has 3 O (1 at 1.67, 1 at 1.73 and 1 at 1.76 Å) [SeO₃ trigonal pyramid]. O1 has 1 H at 1.21 Å, 1 Se at 1.73 Å and 2 K at 2.91 and 2.99 Å. O2 has 1 H at 1.60 Å on another atom, 1 Se at 1.67 Å and 2 K at 2.73 and 2.80 Å. O3 has 1 H at 1.01 Å and 1 Se at 1.76 Å. The shortest K–K distance is 3.93 Å.", "The strongest bonds, judged by their lengths, form layers, and the shortest contact between those is Se–O at 3.01 Å.", "Formation energy: −1.100 eV per atom, from bcc K (space group Im-3m), H₂ molecules, trigonal Se (space group P3_121) and O₂ molecules.", "Magnetism: no moments survive from a start with parallel spins.", "Band gap (r²SCAN): 5.15 eV, direct, at Γ."]}, "run_times": {"this_calculation": ["The learned potential PET-MAD, first guess at the structure, which DFT may not use (48 atoms): 16 s on 4 vCPUs (AMD EPYC).", "VASP, r²SCAN single point (48 atoms, 8 k-points, spin-polarised, light settings): 19 min on 4 vCPUs (Intel Xeon).", "The learned potential PET-OMat, finite-difference Hessian to precondition DFT's relaxation, 2 runs (48 atoms): 12 to 13 s each on 4 vCPUs (AMD EPYC).", "VASP, r²SCAN relaxation, 2 runs (48 atoms): 12 min (8 k-points, 5 steps) and 29 min (32 k-points, 3 steps) on 16 vCPUs (AMD EPYC).", "VASP, r²SCAN single point with band energies (48 atoms, 18 k-points, bands at 47 k-points): 28 min on 16 vCPUs (AMD EPYC).", "Together these used 20 vCPU-hours."]}}